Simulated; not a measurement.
{"formula": "Ta2GaC", "space_group": "P6_3/mmc", "property": "dilute substitutional solute", "of": {"solute": "B", "on_the_site_of": "C"}, "method": {"name": "r²SCAN supercell, relaxed in a fixed cell and corrected for its strain", "program": "dft", "known_error": "In pure non-magnetic metals, plain r²SCAN missed 22 measured heats of solution by 0.13 eV on average and up to 0.5, 32 changes of volume by 0.6 Å³ and up to 3.8, with transition metals' the worst, and 18 bindings with a vacancy by 0.07 eV and up to 0.2, and all three heats at saturation were 0.3 to 0.7 eV too high; no compound was checked."}, "notes": ["One atom of B took the place of one of C in a supercell of 72 atoms that repeats every 9.3 Å, and the atoms were relaxed in the fixed cell.", "The values leave out spin–orbit coupling."], "values": {"replaces": "C", "heat_of_solution_from_its_element_eV": -1.13, "chemical_potential_of_the_replaced_atom_for_that_heat_from_its_element_eV": -1.09, "heat_of_solution_at_saturation_eV": 0.12, "change_of_volume_Å3_per_solute_atom": 4.2}, "structure": {"cell": {"a": 3.105, "c": 13.572}, "sites": [["Ta", "4f", "1/3", "2/3", 0.5909], ["Ga", "2c", "1/3", "2/3", 0.25], ["C", "2a", 0, 0, 0]], "relaxed_in": "r²SCAN", "starting_structure": "a calculated one from the Materials Project"}, "ground_state": {"method": "r²SCAN", "program": "dft", "energy_above_hull_meV_per_atom": 0, "magnetic_order": "none"}, "notes_on_the_results": {"notes": ["Its heat of solution on C is −1.13 eV, counted from α-rhombohedral B (space group R-3m), so dissolving it gives off heat. That is for the growth of the host that favours the solute most, with a chemical potential, counted from the element at 0 K, of −1.09 eV for C, in equilibrium with solid Ta₅Ga₃C from our own calculations and solid Ta₂C from the Materials Project. At saturation the heat on C is 0.12 eV, with chemical potentials, counted from the elements at 0 K, of −1.15 eV for B and −0.99 eV for C, in equilibrium with solid Ta₅Ga₁₃ (structure by analogy), solid TaB from the Materials Project and solid Ta₅Ga₃B from the Materials Project. That heat depends on how stable solid Ta₅Ga₁₃ really is, for which only a predicted structure was used. The higher the heat at saturation, the less dissolves there. The other elements' sites weren't calculated, and may be cheaper.", "Relaxing moves the nearest atoms: 6 Ta by 0.02 Å outwards. The B stays on the site, and as nearest neighbours has 6 Ta at 2.20 Å. By the cell's stress and the host's bulk modulus, each atom of B would swell the crystal by 4.2 Å³, or 29% of a mean atom's volume. This state has no moments, and no run started with one on the solute.", "No site between the atoms was calculated. The cell was relaxed again after the B had been pushed 0.3 Å off its place, so that no symmetry could hold it. That gained no more than 0.02 eV. A lower form may still have been missed. Zero-point motion and the entropy of vibrations are left out."]}, "run_times": {"this_property": ["Choice of a supercell: 2 s on 16 vCPUs (AMD EPYC).", "r²SCAN single point, 3 runs (8 atoms, 2,205 k-points): 11 to 18 s each on 4 vCPUs (Intel Xeon), summing to 44 s.", "r²SCAN relaxation in a fixed cell, 3 runs (72 atoms, 18 k-points): from 23 s to 76 s (both of those: 5 steps) on 16 vCPUs (AMD EPYC), summing to 2.0 min.", "r²SCAN single point, 2 runs (72 atoms): 28 s (18 k-points, spin-polarised) and 80 s (245 k-points) on 16 vCPUs (AMD EPYC).", "Together these used 65 vCPU-minutes.", "Its runs, timed or not, include those on the perfect crystal, but not any shared ones behind its elements' energies and its competing phases."]}}